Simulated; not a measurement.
{"formula": "EuC2O2N2", "space_group": "R3c", "property": "magnetic ordering temperature, exchange couplings and magnons", "method": {"name": "r²SCAN+U (U = 5.4 eV on Eu) linear response, with a classical Monte Carlo", "program": "The DFT code and UppASD 6.0.2", "known_error": "It gave 0.5 to 2.9 times the measured one, and came within a quarter for none."}, "notes": ["The spins are turned slightly, with all the electrons free to relax, and the energy is mapped on E = −Σ J e·e over pairs of unit vectors, so a positive J favours parallel spins.", "The Curie–Weiss temperature is much rougher than an ordering temperature, and can have the wrong sign where couplings compete.", "A coupling's neighbours are the number of such pairs that an atom of its first site has, on average.", "With the same couplings, quantum spins S would have mean-field and Curie–Weiss temperatures (S + 1)/S times as large as these classical ones.", "The model leaves out the spins' dipolar energy, which matters where they order at a few kelvin.", "With a U the couplings and magnons may still be too strong. Classical spins order too low, which can hide that in the temperature.", "The remaining notes are on the crystal's structure and ground state.", "r²SCAN can make the volume of a compound of divalent Eu 5% too small.", "r²SCAN puts europium's filled 4f states too high, so the real gap may be much wider than r²SCAN's.", "r²SCAN can choose the wrong magnetic order, or give one to a crystal that really has none."], "structure": {"cell": {"a": 11.844, "c": 12.371}, "sites": [["Eu", "18b", 0.0036, 0.3584, 0], ["C", "18b", 0.1208, 0.0216, 0.1383], ["C", "18b", 0.1267, 0.0406, 0.8774], ["O", "18b", 0.1395, 0.4262, 0.8114], ["O", "18b", 0.1664, 0.4161, 0.5379], ["N", "18b", 0.0228, 0.1253, 0.637], ["N", "18b", 0.0424, 0.131, 0.379]], "relaxed_in": "r²SCAN", "starting_structure": "a measured one from the Crystallography Open Database"}, "values": {"curie_temperature_K": 3.7, "mean_field_temperature_K": 5.1, "curie_weiss_temperature_K": 5.1, "model_keeps_the_order": true, "magnon_bandwidth_meV": 0.56, "spin_wave_stiffness_meV_Å2": 1.3, "exchange_stiffness_pJ_per_m": 0.04, "mean_spins_with_what_they_induce_μB": {"Eu": 7.0}, "chief_couplings": [{"pair": "Eu–Eu", "distance_Å": 4.15, "neighbours": 2, "J_meV": 0.3}, {"pair": "Eu–Eu", "distance_Å": 4.31, "neighbours": 2, "J_meV": 0.08}, {"pair": "Eu–Eu", "distance_Å": 4.36, "neighbours": 2, "J_meV": 0.13}, {"pair": "Eu–Eu", "distance_Å": 4.72, "neighbours": 2, "J_meV": 0.09}, {"pair": "Eu–Eu", "distance_Å": 6.55, "neighbours": 2, "J_meV": 0.02}, {"pair": "Eu–Eu", "distance_Å": 6.67, "neighbours": 2, "J_meV": 0.01}]}, "ground_state": {"method": "r²SCAN", "program": "dft", "energy_above_hull_meV_per_atom": 1, "magnetic_order": "ferromagnetic"}, "notes_on_the_results": {"notes": ["Europium's couplings are weak, so they can be sensitive to the PAW data, to the U, and to the orbitals on which that acts, which here are orthogonalised pseudo-atomic ones.", "In this calculation it is an insulator.", "All of one atom's couplings add up to: Eu +1.32 meV. The model fades them out between 7 and 14 Å, and each sum is of the faded ones, though the chief couplings are given whole.", "In the model this order is stable against every small turn, so no spiral, canting or other order lies lower.", "The magnons are from linear spin-wave theory without anisotropy. Their stiffness is the geometric mean of three principal values that run from 1.0 to 1.9 meV Å².", "The response is on a k-mesh of 54 points, with a smearing of 0.05 eV."]}, "run_times": {"this_property": ["r²SCAN+U single point (42 atoms, 54 k-points, spin-polarised, light settings): 21 s on 16 vCPUs (AMD EPYC).", "r²SCAN+U single point with exchange couplings (42 atoms, 54 k-points, spin-polarised): 13 min on 16 vCPUs (Intel Xeon).", "UppASD, classical Heisenberg Monte Carlo temperature scan with the model's ground state and spin waves (6 spins and 372 couplings per cell, supercells of some thousands of spins): 77 s on 2 vCPUs (AMD EPYC).", "Together these used 3.6 vCPU-hours."]}}